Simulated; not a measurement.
{"formula": "La3SnS2", "space_group": "Immm", "property": "relaxed structure and formation energy", "method": {"name": "r²SCAN+rVV10", "program": "dft"}, "notes": ["A learned potential took the relaxation's first steps, and DFT finished it. No distortion of lower symmetry was looked for, except any that an order of spins or orbitals brings, so the crystal may be unstable against one.", "The values with spin–orbit coupling rest on a further run, with no atom moved. All the others leave it out.", "The hull is built from a list of measured and predicted phases of these elements, in the same method. Most of those were relaxed by a learned potential and then loosely by DFT, which in a few left the potential's cell as it was.", "The states at the Fermi level are averaged over about 0.1 eV.", "A label such as La1 counts that element's sites, in the structure's order.", "The formation energy is relative to double hcp La, grey Sn and orthorhombic S₈.", "Our list of phases has no other structure of this formula, so none was compared."], "values": {"formation_energy_eV_per_atom": -1.912, "energy_above_hull_meV_per_atom": 46, "cohesive_energy_eV_per_atom": 5.63, "band_gap_eV": 0.0, "states_at_fermi_level_per_eV_per_atom": 0.38, "unenhanced_sommerfeld_coefficient_mJ_per_K2_per_mol_of_atoms": 0.89, "density_g_per_cm3": 5.78, "volume_Å3_per_atom": 28.69, "magnetic_order": "none", "formation_energy_with_spin_orbit_eV_per_atom": -1.915, "band_gap_with_spin_orbit_eV": 0.0, "states_at_fermi_level_with_spin_orbit_per_eV_per_atom": 0.38, "dimensions_of_bonding": 3, "is_polar": false, "nearest_neighbours_Å": {"La–S": 2.99, "La–Sn": 3.07}, "neighbours": {"La1": "4 S at 3.03 Å and 2 Sn at 3.07 Å", "La2": "4 S (2 at 2.99 and 2 at 3.07 Å) and 2 Sn at 3.16 Å [LaS₄, with angles of 92, 94 and 173°]", "Sn": "6 La (2 at 3.07 and 4 at 3.16 Å) [octahedron, angles 87 to 93°]", "S": "6 La (2 at 2.99, 2 at 3.03 and 2 at 3.07 Å) [SLa₆ octahedron, angles 87 to 94°]"}, "lowest_mixture_of_other_formulas": [{"formula": "LaS", "space_group": "Fm-3m", "share_of_atoms": 0.667, "formation_energy_eV_per_atom": -2.466, "structure_is_from": "the Materials Project"}, {"formula": "LaSn", "space_group": "Cmcm", "share_of_atoms": 0.333, "formation_energy_eV_per_atom": -0.943, "structure_is_from": "the Materials Project"}], "energy_above_that_mixture_meV_per_atom": 46}, "structure": {"cell": {"a": 4.352, "b": 6.139, "c": 12.887}, "sites": [["La", "2a", 0, 0, 0], ["La", "4i", 0, 0, 0.3221], ["Sn", "2d", 0.5, 0, 0.5], ["S", "4j", 0.5, 0, 0.1635]], "relaxed_in": "r²SCAN+rVV10", "before_relaxation": {"source": "a guess, made by putting other elements into a known structure and scaling its cell", "space_group": "Immm", "cell": {"a": 4.361, "b": 6.131, "c": 12.936}, "sites": [["La", "2a", 0, 0, 0], ["La", "4i", 0, 0, 0.3273], ["Sn", "2d", 0.5, 0, 0.5], ["S", "4j", 0.5, 0, 0.1644]]}}, "notes_on_the_results": {"notes": ["Through its 4 S, La1 shares edges with 4 La, and corners with 12 La (La–S–La 92 to 179°). Through its 4 S, La2 shares edges with 5 La, and corners with 10 La (La–S–La 92 to 179°). That count leaves out Sn.", "No lower state came from starting with parallel spins."], "on_the_method": {"known_error": "On compounds with a large volume per atom in our tests, it missed measured formation enthalpies by 0.06 eV per atom and volumes by 1.7% on average. Its competing phases and elements may have used any of our builds. Put on one zero, their energies agreed within 0.13 meV per atom in nine of ten, but about one magnetic run in fifty ended in another state."}}, "run_times": {"relaxation_and_ground_state": ["The learned potential PET-MAD, first guess at the structure, which DFT may not use (6 atoms): 11 s on 4 vCPUs (AMD EPYC).", "r²SCAN+rVV10 single point, 5 runs (6 atoms): from 8 s (192 k-points, light settings) to 15 s (540 k-points) on 4 vCPUs (AMD EPYC), summing to 55 s.", "r²SCAN+rVV10 relaxation (6 atoms, 240 k-points, 5 steps): 8 s on 16 vCPUs (AMD EPYC).", "r²SCAN+rVV10 single point with band energies (6 atoms, 243 k-points, bands at 220 k-points): 7 s on 16 vCPUs (AMD EPYC).", "r²SCAN+rVV10 single point with density of states (6 atoms, 135 k-points, 1,080-point k-mesh for the density of states): 9 s on 16 vCPUs (AMD EPYC).", "r²SCAN+rVV10+SOC single point with density of states (6 atoms, 135 k-points, 1,080-point k-mesh for the density of states): 15 s on 16 vCPUs (AMD EPYC).", "Together these used 15 vCPU-minutes."]}}